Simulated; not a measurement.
{"formula": "La4AsTe2S", "space_group": "P2/m", "property": "relaxed structure and formation energy", "method": {"name": "r²SCAN+rVV10", "program": "dft"}, "notes": ["A learned potential took the relaxation's first steps, and DFT finished it. No distortion of lower symmetry was looked for, except any that an order of spins or orbitals brings, so the crystal may be unstable against one.", "The values with spin–orbit coupling rest on a further run, with no atom moved. All the others leave it out.", "The hull is built from a list of measured and predicted phases of these elements, in the same method. Most of those were relaxed by a learned potential and then loosely by DFT, which in a few left the potential's cell as it was.", "The states at the Fermi level are averaged over about 0.1 eV.", "A label such as La1 counts that element's sites, in the structure's order.", "The formation energy is relative to double hcp La, grey As, trigonal Te and orthorhombic S₈.", "Our list of phases has no other structure of this formula, so none was compared."], "structure": {"cell": {"a": 7.556, "b": 4.362, "c": 7.802, "beta": 108.8}, "sites": [["La", "2m", 0.2647, 0, 0.7842], ["La", "2n", 0.243, 0.5, 0.2193], ["As", "1a", 0, 0, 0], ["Te", "1f", 0, 0.5, 0.5], ["Te", "1g", 0.5, 0, 0.5], ["S", "1e", 0.5, 0.5, 0]], "relaxed_in": "r²SCAN+rVV10", "before_relaxation": {"source": "a calculated one from the Alexandria database", "space_group": "P2/m", "cell": {"a": 7.565, "b": 4.377, "c": 7.838, "beta": 108.84}, "sites": [["La", "2m", 0.2651, 0, 0.7842], ["La", "2n", 0.2435, 0.5, 0.2191], ["As", "1a", 0, 0, 0], ["Te", "1f", 0, 0.5, 0.5], ["Te", "1g", 0.5, 0, 0.5], ["S", "1e", 0.5, 0.5, 0]]}}, "values": {"formation_energy_eV_per_atom": -2.024, "energy_above_hull_meV_per_atom": 7, "cohesive_energy_eV_per_atom": 5.53, "band_gap_eV": 0.0, "states_at_fermi_level_per_eV_per_atom": 0.44, "unenhanced_sommerfeld_coefficient_mJ_per_K2_per_mol_of_atoms": 1.04, "density_g_per_cm3": 6.26, "volume_Å3_per_atom": 30.43, "magnetic_order": "none", "formation_energy_with_spin_orbit_eV_per_atom": -2.022, "band_gap_with_spin_orbit_eV": 0.0, "states_at_fermi_level_with_spin_orbit_per_eV_per_atom": 0.44, "dimensions_of_bonding": 3, "is_polar": false, "nearest_neighbours_Å": {"La–S": 2.97, "La–As": 3.0, "La–Te": 3.25}, "neighbours": {"La1": "2 S at 2.97 Å, 1 As at 3.00 Å, 3 Te (1 at 3.26 and 2 at 3.29 Å) and 3 La (1 at 4.03 and 2 at 4.08 Å) [LaS₂AsTe₃ octahedron, angles 83 to 94°]", "La2": "1 S at 2.97 Å, 2 As at 3.00 Å and 3 Te (2 at 3.25 and 1 at 3.28 Å) [LaSAs₂Te₃ octahedron, angles 84 to 94°]", "As": "6 La at 3.00 Å", "Te1": "6 La (2 at 3.28 and 4 at 3.29 Å)", "Te2": "6 La (4 at 3.25 and 2 at 3.26 Å)", "S": "6 La at 2.97 Å"}, "lowest_mixture_of_other_formulas": [{"formula": "La3AsTe2", "space_group": "C2/m", "share_of_atoms": 0.75, "formation_energy_eV_per_atom": -1.887, "structure_is_from": "Alexandria"}, {"formula": "LaS", "space_group": "Fm-3m", "share_of_atoms": 0.25, "formation_energy_eV_per_atom": -2.466, "structure_is_from": "the Materials Project"}], "energy_above_that_mixture_meV_per_atom": 7}, "notes_on_the_results": {"notes": ["Through its 1 As, 3 Te and 2 S, La1 shares edges with 12 La, and corners with 6 La (La–S/As/Te–La 180°). Through its 2 As, 3 Te and 1 S, La2 shares edges with 12 La, and corners with 6 La (La–S/As/Te–La 180°).", "No lower state came from starting with parallel spins."], "on_the_method": {"known_error": "On compounds with a large volume per atom in our tests, it missed measured formation enthalpies by 0.06 eV per atom and volumes by 1.7% on average. Its competing phases and elements may have used any of our builds. Put on one zero, their energies agreed within 0.13 meV per atom in nine of ten, but about one magnetic run in fifty ended in another state."}}, "run_times": {"relaxation_and_ground_state": ["The learned potential PET-MAD, first guess at the structure, which DFT may not use (8 atoms): 15 s on 4 vCPUs (AMD EPYC).", "r²SCAN+rVV10 single point, 2 runs (8 atoms): 16 s (140 k-points, light settings) and 23 s (36 k-points, spin-polarised) on 4 vCPUs (AMD EPYC).", "r²SCAN+rVV10 single point, 3 runs (8 atoms): from 8 s (140 k-points, spin-polarised, light settings) to 12 s (384 k-points) on 16 vCPUs (AMD EPYC), summing to 29 s.", "r²SCAN+rVV10 relaxation (8 atoms, 144 k-points, 4 steps): 12 s on 16 vCPUs (AMD EPYC).", "r²SCAN+rVV10 single point with band energies (8 atoms, 200 k-points, bands at 269 k-points): 14 s on 16 vCPUs (AMD EPYC).", "r²SCAN+rVV10 single point with density of states (8 atoms, 80 k-points, 640-point k-mesh for the density of states): 13 s on 16 vCPUs (AMD EPYC).", "r²SCAN+rVV10+SOC single point with density of states (8 atoms, 80 k-points, 640-point k-mesh for the density of states): 45 s on 16 vCPUs (AMD EPYC).", "Together these used 34 vCPU-minutes."]}}